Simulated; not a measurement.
{"formula": "Cd2SnO4", "space_group": "Pbam", "property": "an insulator's gap by GW with its levels iterated, and r²SCAN's screening held", "method": {"name": "evGW₀, starting from the crystal as relaxed in r²SCAN", "program": "VASP 6.6.1; our DFT code", "as_run": ["evGW₀, by VASP on top of our DFT code's G₀W₀, on the structure that r²SCAN relaxed in our DFT code, without spin–orbit coupling or phonons. The levels in G are iterated, while the orbitals and the screening stay r²SCAN's."], "by_quantity": ["band gap, least direct gap: evGW₀"], "in_general": "The quasiparticle levels are put back into the Green's function until they reproduce themselves, while the orbitals and the screening stay r²SCAN's. That suits s and p semiconductors, and fails where r²SCAN's bands are poor. Spin–orbit coupling and phonons are left out. On nine simple solids it missed measured gaps, with phonons' effect removed, by 0.1 eV on average and 0.4 at worst. Our DFT code calculates the first step and VASP the further cycles. Our own scripts extrapolate the first step in plane waves and k-points, add the cycles' change, and interpolate onto denser bands."}, "notes": ["evGW₀, by VASP on top of our DFT code's G₀W₀, on the structure that r²SCAN relaxed in our DFT code, without spin–orbit coupling or phonons. The levels in G are iterated, while the orbitals and the screening stay r²SCAN's."], "values": {"band_gap_by_evGW₀_in_eV": 2.3, "least_direct_gap_by_evGW₀_in_eV": 2.35}, "structure": {"cell": {"a": 5.586, "b": 9.935, "c": 3.2}, "sites": [["Cd", "4g", 0.06, 0.3233, 0], ["Sn", "2b", 0, 0, 0.5], ["O", "4g", 0.2343, 0.0408, 0], ["O", "4h", 0.1361, 0.8082, 0.5]], "relaxed_in": "r²SCAN", "starting_structure": "a measured one from the Crystallography Open Database"}, "notes_on_the_results": {"notes": ["Band gap by evGW₀: 2.30 eV, indirect, from the zone-boundary point k = (0, 0, 0.5) to Γ. The least direct gap is 2.35 eV, at Γ. Other k-points, in another valley or along a flat band, lie so near an edge in energy that whether the gap is direct is too close to tell. Taken at face value, the valence band is 0.03 eV lower at the zone-boundary point k = (0, 0.5, 0) than at the zone-boundary point k = (0, 0, 0.5). Here k is in the reciprocal axes of the conventional cell.", "Between the two edge states r²SCAN gives a gap of 1.13 eV, one step of GW from it gives 2.15 and evGW₀ gives 2.30.", "One step keeps only the share Z of the correction, 0.76 at the top and 0.83 at the bottom, and iterating the levels restores part of the rest.", "Convergence: the first step is our DFT code's, extrapolated in its k-mesh and basis, with a remainder that is fitted to higher cutoffs in small cells. What the cycles add to it is VASP's, on 18 k-points with the screening cut off at 100 eV. The numerical error is about ±0.10 eV, its largest part from the first step's extrapolations."], "on_the_method": {"caveats": ["The numerical error is about ±0.10 eV, its largest part from the first step's extrapolations."], "uncertainty_of_the_calculation": {"band gap": "0.1 eV"}}}, "run_times": {"this_calculation": ["Our DFT code, G₀W₀@r²SCAN quasiparticle energies with their ground state, 4 runs (14 atoms): from 14 s (4 k-points, 481 bands, 100 eV screening cutoff) to 65 s (30 k-points, 481 bands, 100 eV screening cutoff) on 4 vCPUs (AMD EPYC), summing to 2.6 min.", "Our DFT code, G₀W₀@r²SCAN quasiparticle energies with their ground state, 2 runs (14 atoms): 21 s (64 k-points, 481 bands, 100 eV screening cutoff) and 35 s (4 k-points, 1,777 bands, 260 eV screening cutoff) on 16 vCPUs (AMD EPYC).", "Our DFT code, r²SCAN single point with band energies, 3 runs (14 atoms, 60 k-points): from 6 s (bands at 24 k-points) to 10 s (bands at 5 k-points) on 4 vCPUs, summing to 23 s.", "Our DFT code, r²SCAN+SOC single point with band energies (14 atoms, 60 k-points, with a search for the band edges over many further k-points): 24 s on 16 vCPUs (Intel Xeon)."]}}